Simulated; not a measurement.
{"formula": "Sc5Rh6Ga", "space_group": "Immm", "property": "orbital make-up of the electronic states", "method": {"name": "r²SCAN, with Löwdin's projections of the states", "program": "our DFT code", "known_error": "In our tests on 61 crystals, our DFT code and VASP agreed within 0.05 eV on a centre and 1 point on a share nine times in ten, but another choice of orbitals often changes a share by 10 to 60% of itself, and typically moves a centre by 0.1 eV, or by 0.3 for an early metal's d and 0.7 for a metal's p."}, "notes": ["Our DFT code projects the states on free atoms' orbitals, made orthogonal by Löwdin's method, and our own script averages over energy, so counts and shares are approximate.", "A shell's centre is the mean energy of the middle 80% of its filled states, over all its element's atoms, and its marks are the means around their 10% and 90% points. Its count includes its share of the bonds, so a formally empty shell has one too.", "Energies are from the Fermi level, and states are counted down to −12 eV, or −17 for Sc 3d, Ga 4s and Ga 4p. A shell may have gaps between its marks, so its centre is a mean and needn't be a level. Weight in a distant band can pull a mark far out, and the centre too.", "Densities of states are of both spins, and are converged to about 5%, except beside narrow peaks and in dips. Those at the Fermi level are averaged over about 0.1 eV, so beside a steep edge they take in its tail.", "The rest of the states lies in shells that aren't named, such as most elements' outer s, or in no orbital, as between the atoms. Most metals' empty p shells aren't projected on, so their neighbours' counts and shares take in part of that weight.", "The d shell of Sc is wide enough to take in part of the neighbours' states, so its weight in the filled states and at the Fermi level can be too high."], "structure": {"cell": {"a": 4.477, "b": 6.372, "c": 13.412}, "sites": [["Sc", "2a", 0, 0, 0], ["Sc", "4i", 0, 0, 0.3406], ["Sc", "4j", 0.5, 0, 0.1691], ["Rh", "4h", 0, 0.2504, 0.5], ["Rh", "8l", 0, 0.2515, 0.165], ["Ga", "2d", 0.5, 0, 0.5]], "relaxed_in": "r²SCAN", "starting_structure": "a calculated one from the Alexandria database"}, "values": {"filled_shells": {"Sc 3d": {"electrons_per_atom": 1.8, "centre_eV": -2.84, "lower_mark_eV": -4.4, "upper_mark_eV": -0.8}, "Rh 4d": {"electrons_per_atom": 8.4, "centre_eV": -2.97, "lower_mark_eV": -4.3, "upper_mark_eV": -1.7}, "Ga 4s": {"electrons_per_atom": 1.2, "centre_eV": -7.35, "lower_mark_eV": -8.3, "upper_mark_eV": -2.5}, "Ga 4p": {"electrons_per_atom": 2.3, "centre_eV": -3.6, "lower_mark_eV": -5.2, "upper_mark_eV": -0.9}}, "states_at_the_fermi_level_per_eV_per_atom": 0.21, "mean_states_per_eV_per_atom_in_ranges_from_the_fermi_level": {"−1.5 to 0 eV": 0.36, "−0.3 to 0 eV": 0.22, "0 to 0.3 eV": 0.29, "0 to 1.5 eV": 0.66}, "shares_at_the_fermi_level_percent": {"Sc 3d": 35, "Rh 4d": 33, "Ga 4p": 11, "Ga 4s": 1, "the rest": 21}, "states_at_the_fermi_level_per_eV_per_atom_of_its_element": {"Sc 3d": 0.18, "Rh 4d": 0.14, "Ga 4s": 0.02, "Ga 4p": 0.27}}, "ground_state": {"method": "r²SCAN", "program": "our DFT code", "energy_above_hull_meV_per_atom": 19, "magnetic_order": "none"}, "notes_on_the_results": {"notes": ["Within 1.5 eV of the Fermi level the density of states, per eV and atom and averaged over about 0.1 eV, is highest (1.10) at the upper end of that range. Within 1.5 eV of the Fermi level it is lowest (0.20) at −0.10 eV."]}, "run_times": {"this_property": ["Our DFT code, r²SCAN single point with density of states (12 atoms, 9×9×9 k-mesh, 16×16×16 k-mesh for the density of states): 76 s on 16 vCPUs (AMD EPYC)."]}}